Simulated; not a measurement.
{"formula": "HfNbAs2Te2", "space_group": "Imm2", "property": "optical response and colour of a metal", "method": {"name": "r²SCAN", "program": "dft", "known_error": "In our tests on 21 metals, its reflectance near 633 nm missed the measured one by 4 percentage points in the median, but by 19 to 28 in copper, TiN and AuAl₂, and in an earlier test by 38 in VN."}, "notes": ["The spectrum is that of independent particles, without local fields or spin–orbit coupling. The free electrons' damping isn't calculated, but taken as 0.1 eV. The transitions between bands are smeared by 0.1 eV, and their lifetimes, which would smooth peaks and dips, are left out.", "A reflectance is a flat surface's at normal incidence, and the colour is that of its mirror reflection in daylight. They and ε are means over polarisations. The film is free-standing and has that mean ε, and the sunlight is AM1.5G. The sphere is far smaller than the wavelength, and a value for a range is a mean over photon energy.", "The lowest plasmon is taken as the first energy at which ε₁ rises through zero with an ε₂ under 2, or under 5 if that zero is sharp. The strongest peak of energy loss can lie far higher. Over 8 eV ε₁ often grazes zero, so the plasmon can be many eV wide, and another zero could have counted. Its energy hasn't been tested against measurement."], "structure": {"cell": {"a": 3.691, "b": 5.489, "c": 13.114}, "sites": [["Hf", "2a", 0, 0, 0], ["Nb", "2a", 0, 0, 0.239], ["As", "4d", 0, 0.2589, 0.6244], ["Te", "2b", 0, 0.5, 0.3261], ["Te", "2b", 0, 0.5, 0.9092]], "relaxed_in": "r²SCAN", "starting_structure": "a calculated one from the Open Quantum Materials Database"}, "values": {"unscreened_plasma_energy_of_free_electrons_eV": 3.68, "least_unscreened_plasma_energy_over_polarisations_eV": 2.31, "polarisation_of_plasmon_and_onset": "along b", "lowest_plasmon_eV": 18.97, "interband_onset_eV": null, "reflectance_percent": {"450 nm": 46, "550 nm": 44, "633 nm": 43, "650 nm": 42}, "permittivity_at_633_nm": {"ε1": 13, "ε2": 13}, "interband_ε2": {"0.5 eV": 8.1, "0.75 eV": 8.2, "1 eV": 10, "1.25 eV": 11, "1.5 eV": 12, "2 eV": 14, "3 eV": 18, "5 eV": 13}, "colour_CIELAB": {"L*": 72, "a*": 1, "b*": -3, "C*": 3}, "sunlight_absorbed_by_an_opaque_piece_percent": 54, "daylight_through_a_10_nm_film_percent": 27, "width_of_hyperbolic_range_eV": 0.5, "absorption_of_a_small_sphere_in_water_um2_per_um3": {"400 to 700 nm": 8.8, "700 to 1350 nm": 5.7}, "mean_interband_ε2_from_800_to_2500_nm": 9.9}, "ground_state": {"method": "r²SCAN", "program": "dft", "energy_above_hull_meV_per_atom": 91, "magnetic_order": "none"}, "notes_on_the_results": {"notes": ["The free electrons' plasma energy is 3.68 eV (2.7 along a, 5.3 along b and 2.3 along c). The plasmon is given for light polarised along b, where the crystal conducts best. That polarisation's ε₁ first rises through zero at 1.40 eV, but with an ε₂ of 6.9 that is too damped to count as a plasmon. The lowest zero that is sharp, or has little loss, is the plasmon at 18.97 eV.", "Up to 8 eV, the mean ε₂ of the transitions between bands has a local peak of 19 at 3.4 eV. For light polarised along b, the ε₂ of the transitions between bands is already over 1 at 0.3 eV, the lowest energy that is looked at, so no onset is given. A clear window, in which it stays under 1 just above the plasmon, is looked for only where the plasmon lies under 5 eV.", "At 633 nm, depending on the polarisation, it reflects 46% along a, 39% along b and 43% along c, a contrast of 7 points.", "Between 0.5 and 5 eV, a small sphere of it in water absorbs with its most prominent peak at 1.36 eV, where its cross-section for each volume is 8.3 μm² per μm³ and ε is −1.3 + 7.3i for the polarisation that absorbs most. By 5 eV that cross-section has risen further, to 40. The sphere's plasmon needs ε₁ near −3.5 and a small ε₂.", "From 0.55 eV to 1.05 eV the crystal is hyperbolic: ε₁ is negative for one polarisation and positive for another, and in both larger in size than ε₂. The loss matters least at 0.68 eV, where ε is 8.6 + 7.0i along a, −49 + 20i along b and 16 + 7.7i along c. Its lower end is set by the positive ε₁, and just beyond it ε is 6.5 + 7.1i along c. Its upper end is set by the negative ε₁, and just beyond it ε is −11 + 12i along b."]}, "run_times": {"this_property": ["r²SCAN single point with independent-particle optics (6 atoms, 480 k-points, 240-point k-mesh for the optics, 100 bands, k·p interpolation between the k-points): 70 s on 4 vCPUs (AMD EPYC)."]}}